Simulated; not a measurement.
{"formula": "Ti3VN4", "space_group": "Pm-3m", "property": "surface energy and work function", "of": {"face": "(2 1 0)", "terminations": ["Ti2N2, with TiVN2 at 0.94 Å beneath it as cut", "TiVN2, with Ti2N2 at 0.94 Å beneath it as cut"]}, "method": {"name": "r²SCAN on a slab", "program": "dft", "known_error": "In our r²SCAN tests on four faces of Fe and Ni, work functions were 0.25 to 1.0 eV too low, and Fe's mean surface energy matched measurement; other magnets' are untested."}, "notes": ["Those differ slightly, which adds to the error of any difference between the runs, and can by itself fail a check.", "The slab was started in the crystal's magnetic order, and no other was tried at the face.", "The surface stress is rough: in our test on one face of a metal, it went from 0.8 to 1.9 N/m with the mesh and the thickness.", "The moments are sizes, for each element's outermost atoms, however deep those lie. Each is within a sphere whose radius is about 0.4 of its atom's shortest bond, so a change in that bond at the face changes the value by that alone.", "The cut breaks 25.1 Ti–Ti (2.98 Å), 25.1 Ti–V (2.98 Å), 22.6 Ti–N (2.11 Å) and 7.5 V–N (2.11 Å) bonds per nm², for the two new faces together.", "The slab's two sides differ, so its energy and stress are their means, and any pair of numbers is in the order of the terminations.", "The slab is bare and stoichiometric. A learned potential (PET-OMat) chose its cut and starting positions, from which r²SCAN relaxed it, with its middle held. A reconstruction may have been missed, and no other thickness was tried.", "The remaining notes are on the crystal's structure and ground state.", "r²SCAN can give a metal moments that are too large, or that the real one lacks, and can choose the wrong order."], "values": {"mean_surface_energy_J_per_m2": 2.3, "work_function_eV": [2.9, 3.19], "mean_tensile_surface_stress_averaged_over_directions_N_per_m": 2.2, "outer_atoms_move_out_from_slab_middle_A": [{"Ti": -0.18, "N": 0.0}, {"Ti": -0.17, "N": -0.01, "V": -0.21}], "moment_within_spheres_of_topmost_atoms_μB": [{"V": 1.26}, {"V": 1.23}], "their_moment_within_spheres_in_the_crystal_μB": [{"V": 1.53}, {"V": 1.53}]}, "structure": {"cell": {"a": 4.22}, "sites": [["Ti", "3c", 0, 0.5, 0.5], ["V", "1a", 0, 0, 0], ["N", "1b", 0.5, 0.5, 0.5], ["N", "3d", 0.5, 0, 0]], "relaxed_in": "r²SCAN", "starting_structure": "an ordered model of a disordered alloy, made by putting other elements into a structure from the Materials Project or the Crystallography Open Database and relaxing it with the learned potential PET-OMat", "slab": {"atoms": 96, "thickness_A": 11.3, "surface_cell": {"a": 8.44, "b": 10.34, "gamma": 114.1}}}, "ground_state": {"method": "r²SCAN", "program": "dft", "energy_above_hull_meV_per_atom": 1, "magnetic_order": "antiferromagnetic"}, "notes_on_the_results": {"notes": ["Another cut of this face gives 2.39 J/m², as the mean of its two sides."]}, "run_times": {"this_property": ["The learned potential PET-OMat, first guess at the structure, which DFT may not use (16 atoms): 8 s on 4 vCPUs (Intel Xeon).", "The learned potential PET-OMat, screening and relaxations of candidate slabs, 4 runs: from 28 s (at most 96 atoms, 1 face) to 70 s (at most 162 atoms, 2 faces) on 16 vCPUs, summing to 3.0 min.", "r²SCAN relaxation in a fixed cell, 4 runs (spin-polarised, cell with vacuum): from 41 s (48 atoms, 49 k-points, 5 steps) to 8.8 min (96 atoms, 25 k-points, 7 steps) on 16 vCPUs (AMD EPYC), summing to 20 min.", "r²SCAN single point, 5 runs (spin-polarised): from 28 s (16 atoms, 1,715 k-points) to 1.8 min (64 atoms, 70 k-points, cell with vacuum) on 16 vCPUs (AMD EPYC), summing to 5.6 min.", "r²SCAN single point, 2 runs (96 atoms, 49 k-points, spin-polarised, cell with vacuum): 54 to 65 min each on 16 vCPUs (AMD EPYC).", "Together these used 39 vCPU-hours.", "These runs were for 4 cuts of its faces together."]}}